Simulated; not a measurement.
{"formula": "Mg2CdZn2Te5", "space_group": "I-4m2", "property": "point defect", "of": {"defect": "N on Te's site", "site": ["Te", "2c", 0, 0.5, 0.25]}, "method": {"name": "HSE06 supercell at one k-point, with the atoms held where r²SCAN+rVV10 left them after a search in PBEsol, and corrected for its size", "program": "VASP 6.6.1, with our DFT code for the band gap and the permittivities, and pydefect 0.10.1 for the correction", "known_error": "Only two deep acceptors' levels were checked, which were 0.06 and 0.13 eV deeper than measured."}, "notes": ["Only the nearest neighbours are listed, so longer bonds may be left out.", "A shallow level's depth isn't the hybrid's own, since the model takes its mass and permittivity from the study in r²SCAN.", "The remaining notes are on the crystal's structure and ground state.", "The gap in r²SCAN+rVV10 is typically 20 to 30% too narrow, by our tests.", "With spin–orbit coupling a gap in r²SCAN+rVV10 is usually too narrow, so it needn't be nearer the real one than the gap without."], "caution": "Some of these results are doubtful; see the notes after them.", "structure": {"cell": {"a": 4.446, "c": 31.845}, "sites": [["Mg", "4e", 0, 0, 0.1979], ["Cd", "2a", 0, 0, 0], ["Zn", "4e", 0, 0, 0.4005], ["Te", "2c", 0, 0.5, 0.25], ["Te", "4f", 0, 0.5, 0.0538], ["Te", "4f", 0, 0.5, 0.6456]], "relaxed_in": "r²SCAN+rVV10", "starting_structure": "a calculated one, made by putting other elements into a structure from the Materials Project or the Crystallography Open Database and relaxing it with the learned potential PET-OMat"}, "values": {"host_band_gap_eV": 2.33, "stable_charges": [0, -1], "transition_levels": [{"charges": "0/-1", "above_valence_band_eV": 0.12, "below_conduction_band_eV": 2.21, "kind": "shallow acceptor"}]}, "ground_state": {"method": "r²SCAN+rVV10", "program": "our DFT code", "energy_above_hull_meV_per_atom": 15, "magnetic_order": "none"}, "notes_on_the_results": {"notes": ["Charges from +1 to −1 were calculated, in a supercell of 50 atoms whose images lie 9.9 Å apart. There, at one mean-value k-point, away from Γ, VASP relaxed ten defect structures with PBEsol, and then, with r²SCAN+rVV10, the best at each charge that the defect held. A relaxation stops, often at its first step in the second functional, once it is predicted to gain under 4 meV more in the first or 8 meV in the second, and that gain is counted. One that runs out of steps may have up to 50 meV left. The size correction (after Kumagai and Oba) uses a static permittivity of 8.8 to 9.2 by axis. Of three sites it is on the one that is lowest at a charge of −1, by 0.49 and 1.26 eV in PBEsol. Its other charges were started only there, and on another site its levels may differ.", "VASP then ran HSE06 on two of the defect's structures and on the perfect cell, with the atoms held. Those are the states that were stable in r²SCAN or might become so, and the hybrid hasn't tested any other charge. The valence-band top is the perfect cell's highest level, moved by r²SCAN's step from its k-point to the true top, and the gap of 2.3 eV is HSE06's by our DFT code. These values leave out spin–orbit coupling, which narrows the ground state's gap by 0.26 eV.", "As the Fermi level rises through the gap, the defect's charge goes from 0 to −1. (0/−1) is shallow: no deeper state of its hole was found, and a hydrogen-like model with a calculated band mass of 0.7 free-electron masses binds it by roughly 0.12 eV. No positive state was found to be stable in the gap.", "Counting from the valence-band top, the study from r²SCAN+rVV10's energies, in the same gap, has (0/−1) shallow, about 0.12 eV from the valence-band top by a hydrogen-like model.", "At a charge of −1, it has 4 Mg at 2.04 Å, where Te had 4 Mg at 2.77 Å, and 4 Mg atoms have moved 0.7 Å towards the defect's site.", "In HSE06 some of the charge is in a band at a charge of 0, so that state is left out.", "These further numbers aren't settled. A state at a charge of 0 isn't counted, since some of the charge is in a band. If it is counted, then by HSE06's own states, at 0 and −1, (0/−1) lies 0.07 eV above the valence-band top. The energy of so spread a hole depends on the cell. At its one k-point, the perfect crystal's highest filled level lies 0.18 eV below the valence-band top, and the hole gains up to 0.08 eV by exchange with itself."]}, "run_times": {"this_property": ["Our DFT code, r²SCAN single point, 2 runs (10 atoms): 8 s (25 k-points) and 16 s (144 k-points) on 4 vCPUs (AMD EPYC).", "Our DFT code, r²SCAN single point with band energies, 5 runs (10 atoms): from 8 s (25 k-points, bands at 6 k-points) to 22 s (25 k-points, bands at 49 k-points) on 4 vCPUs (AMD EPYC), summing to 61 s.", "Our DFT code, HSE06 single point with band energies (10 atoms, 25 k-points, bands at 1 k-point): 42 s on 16 vCPUs (AMD EPYC).", "Our DFT code, r²SCAN DFPT Γ-point phonons, permittivity and Born charges with their ground state (10 atoms, 49 k-points, 200-point k-mesh for the density and further k-points of its own for the field's response): 72 s on 16 vCPUs (AMD EPYC).", "pydefect, finite-size charge corrections, 16 runs: 2 to 3 s each on 4 vCPUs (AMD EPYC), summing to 39 s.", "Its runs, timed or not, include those on the perfect crystal, and the semilocal search for the defect's structures."]}}